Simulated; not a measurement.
{"formula": "LiScNiGe", "space_group": "F-43m", "property": "band gap", "method": {"name": "HSE06, without phonons or spin–orbit coupling, but for the values that name the coupling", "program": "dft", "known_error": "In our tests on eight compounds of Cr, Fe, Co or Ni without moments, HSE06's gap was always wider than the measured one, by 0.5 to 2.3 eV, about as much as it lay above plain r²SCAN's."}, "notes": ["HSE06's band edges were sought on its k-mesh, at points where the ground state's bands lie at or near their edges, and where its own levels pointed to a narrower gap. So a place that symmetry doesn't fix is usually taken from those bands, and is only rough.", "Coordinates of k are in the reciprocal axes of the conventional cell."], "structure": {"cell": {"a": 6.014}, "sites": [["Li", "4a", 0, 0, 0], ["Sc", "4c", 0.25, 0.25, 0.25], ["Ni", "4b", 0.5, 0.5, 0.5], ["Ge", "4d", 0.75, 0.75, 0.75]], "relaxed_in": "r²SCAN", "starting_structure": "a calculated one from the Open Quantum Materials Database"}, "values": {"band_gap_eV": 0.86, "gap_type": "indirect", "valence_top_at": "near k = (0.23, 0.23, 0)", "conduction_bottom_at": "near k = (0.53, 0, 0)", "least_direct_gap_eV": 1.29, "least_direct_gap_at": "near k = (0.23, 0.23, 0)", "band_gap_with_spin_orbit_eV": 0.86}, "ground_state": {"method": "r²SCAN", "program": "dft", "energy_above_hull_meV_per_atom": 5, "band_gap_eV": 0.75, "magnetic_order": "none"}, "notes_on_the_results": {"notes": ["Spin–orbit coupling doesn't change the gap in r²SCAN on this structure, and so is taken not to change HSE06's."]}, "run_times": {"this_property": ["HSE06 single point with band energies (4 atoms, 7×7×7 k-mesh, bands at 4 k-points): 12 s on 16 vCPUs (AMD EPYC).", "r²SCAN+SOC single point with band energies (4 atoms, 7×7×7 k-mesh, with a search for the band edges over many further k-points): 12 s on 4 vCPUs (AMD EPYC).", "Together these used 4.0 vCPU-minutes.", "Of these, the runs added for a study of the band edges with spin–orbit coupling (methods run: r²SCAN+SOC) used 48 vCPU-seconds.", "A calculation may also rest on runs that weren't added for it."]}}